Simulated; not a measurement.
{"step": "CHCHCH* → CHCHC* + H*", "face": "C54-TiSi₂(111)", "about": "Part of a network of reactions for the thermal atomic layer deposition of TiSi2 on itself. The slab was cut from the crystal at rev-vdW-DF2's lattice (a = 4.805, b = 8.267, c = 8.541 Å), and is 6.9 Å thick, with its lowest 42% of atoms held and Si outermost. In rev-vdW-DF2 it had the lowest surface energy of 26 endings of 9 low-index faces that aren't polar, each in its smallest cell, at chemical potentials midway between those of the film's equilibria with its two neighbouring solids. In rev-vdW-DF2's tests of this slab with Cl, CO and an adatom, a finer k-mesh than the energies' moved an energy of adsorption by up to 0.01 eV (1.1%), a wider cell (where the site was the same) by 0.006 eV (0.5%), and more held layers by 0.04 eV (3.5%), where the percentages are of those energies' mean size. The film is taken to be this form of the crystal, though it may grow in another, or be amorphous.", "method": "Plane-wave PAW DFT in our DFT code. rev-vdW-DF2 made the structures and vibrations, from starts that learned potentials proposed, and r²SCAN+rVV10, optB88-vdW and RPBE are single points on those structures. optB88-vdW is close kin to rev-vdW-DF2, so their agreement shows little, and RPBE has no dispersion, so it binds large fragments too weakly. A star marks what is adsorbed. Each fragment is alone in its cell on a clean face, where a film that grows is crowded and rough. Energies are electronic, with no zero-point energy unless they say so. The slab is Ti24Si48, with its lowest 30 atoms held, in a cell of 1.36 nm² by 22.5 Å, with a dipole correction. Its k-mesh is 2×2 shifted for structures and 3×3 for energies, which are extrapolated from a Gaussian smearing of 0.2 eV. Each energy had a search for lower electronic states. rev-vdW-DF2's also tested for a magnet, and the other methods have spin only where it found one. Wavenumbers are with the slab held still, so by the reduced mass the stretch of a bond to one of its atoms is too low, by up to about half where that atom is much the lighter. Reactants and products are each at their lowest found, and apart, from runs that aren't among those timed here. Atoms count as bonded within 1.22 times the sum of their covalent radii plus 0.1 Å, and hollows of different stacking aren't told apart.", "search": "The learned potential PET-MAD began 18 scans and 40 guesses with the bonds half made, and refined the lowest, which it also tried at 24 other places. Another learned potential climbed from 32 copies of the lowest tops. DFT tried 3 of the lowest paths, and a lower one may exist. Moves between sites and conformers are taken to be faster than the step. One calculator jumped between all these structures, which is the likely cause of any warning on its trajectory's energy.", "known_errors": ["Against 15 barriers of small molecules on Ru, Rh, Ir and NiAl, derived from measurements (three are those of functionals that match molecular beams, one of them RPBE), the mean absolute error was 0.41 eV (46% of the mean size) in rev-vdW-DF2, 0.50 (55%) in r²SCAN+rVV10, 0.35 (39%) in optB88-vdW and 0.16 (18%) in RPBE. On average rev-vdW-DF2 put the 7 from the gas 0.56 eV (77%) too low, the 5 splittings on the surface 0.29 eV (31%) too low and the 3 recombinations 0.28 eV (22%) too high. In rev-vdW-DF2, 29 differences between them of over 0.2 eV (0.87 on average) were 58% off, and 86% had the right sign. So rev-vdW-DF2 missed our pass mark (0.2 eV and 25%, with differences under 50% off and 85% right in sign). RPBE met it. Trends between faces are barely tested. No measured case had a halogen, a precursor or a large ligand, or was on Mo or a silicide.", "A random 162 steps were searched again on PET-MAD alone, about three times as hard and from another seed. In rev-vdW-DF2 its top was over 0.1 eV lower (about 14% of a typical barrier) in 24, and that much higher in 11. Only 10 of the lower ones were converged saddles that lead to the products, and those were at most 0.5 eV lower.", "As a test of the program alone, VASP made r²SCAN+rVV10 single points on the same structures for 1099 steps of smaller fragments without spin. Its barriers differed from our DFT code's by a mean 0.004 eV (0.6% of their mean size), and by at most 0.03."], "outcome": "The top is a saddle that was converged on DFT's forces, with a negative curvature along its mode. DFT relaxations from its two sides gave the structures before and after it. Those could stop at 0.05 eV/Å, so either may be a shelf and no true minimum.", "top_above_the_reactants_eV": {"rev-vdW-DF2": 1.42, "r²SCAN+rVV10": 1.51, "optB88-vdW": 1.49, "RPBE": 1.6, "range": "0.18 eV, 12% of their mean size (0.09 eV without RPBE)"}, "reaction_energy_eV": {"rev-vdW-DF2": 0.38, "r²SCAN+rVV10": 0.42, "optB88-vdW": 0.45, "RPBE": 0.59, "range": "0.21 eV, 46% of their mean size (0.07 eV without RPBE)", "signs": "agree"}, "rates": {"about": "By transition-state theory, at kT/h over the highest in free energy of the top and the two sides, with no tunnelling, diffusion or count of equivalent paths. Where two fragments meet, a constant is per site, and is to be multiplied by both coverages. The adsorbate's atoms vibrate harmonically on a rigid slab, with imaginary modes and those under 50 cm⁻¹ raised to that, which understates the entropy of what is loosely bound.", "°C": [200, 300, 400], "forward": {"rev-vdW-DF2_zero_point_change_to_the_top_eV": -0.19, "rev-vdW-DF2_prefactor_over_the_top_at_300_°C_per_s": "9.7e+12", "log10_rate_constant_per_s": {"rev-vdW-DF2": [-0.2, 2.2, 3.9], "r²SCAN+rVV10": [-1.1, 1.4, 3.2], "optB88-vdW": [-0.9, 1.6, 3.4], "RPBE": [-2.0, 0.7, 2.6], "range": [1.8, 1.5, 1.3], "range_without_RPBE": [0.9, 0.8, 0.7]}}, "backward": {"rev-vdW-DF2_zero_point_change_to_the_top_eV": -0.04, "rev-vdW-DF2_prefactor_over_the_top_at_300_°C_per_s": "9.5e+12", "log10_rate_constant_per_s": {"rev-vdW-DF2": [2.3, 4.2, 5.5], "r²SCAN+rVV10": [1.7, 3.7, 5.1], "optB88-vdW": [2.3, 4.2, 5.6], "RPBE": [2.6, 4.4, 5.7], "range": [0.9, 0.7, 0.6], "range_without_RPBE": [0.6, 0.5, 0.5]}}}, "in_rev-vdW-DF2": {"apart": {"CHCHCH*": "C to 1 Si and 1 Ti (×2); C to 1 Ti", "CHCHC*": "C to 2 Si and 2 Ti; C to 1 Si and 1 Ti", "H*": "H to 1 Si and 1 Ti"}, "along_the_path": {"before": {"eV_against_the_top_on_the_structures_mesh": -0.6, "parting_C5–H6_Å": 1.12, "bonded": "C to 1 Si and 1 Ti; C to 1 Ti; C to 1 Si and 2 Ti; H to 1 Ti"}, "top": {"eV_against_the_top_on_the_structures_mesh": 0.0, "parting_C5–H6_Å": 1.52, "bonded": "C to 1 Si and 1 Ti; C to 1 Ti; C to 1 Si and 3 Ti; H to 1 Si and 1 Ti"}, "after": {"eV_against_the_top_on_the_structures_mesh": -0.7, "parting_C5–H6_Å": 2.81, "bonded": "C to 1 Si and 1 Ti; C to 1 Ti; C to 1 Si and 2 Ti; H to 1 Si and 1 Ti"}}, "at_the_top": {"bonds_to_the_slab_Å": {"C1–Si(s)": [1.85], "C1–Ti(s)": [2.4], "C3–Ti(s)": [2.5], "C5–Si(s)": [1.91], "C5–Ti(s)": [2.15, 2.42, 2.55], "H6–Si(s)": [1.84], "H6–Ti(s)": [1.91]}, "own_bonds_Å": {"C1–H2": 1.1, "C1–C3": 1.39, "C3–H4": 1.1, "C3–C5": 1.46}, "bader_charge_e": -2.33, "bader_charges_e": {"C1": -0.9, "H2": 0.05, "C3": -0.07, "H4": 0.03, "C5": -1.24, "H6": -0.21}, "work_function_eV": {"clean": 4.68, "with_it": 4.41}, "d_band_centre_of_the_bonded_atoms_when_clean_eV": 1.1, "largest_move_of_a_slab_atom_Å": 0.7, "wavenumbers_cm-1": "1010i 189 258 355 367 481 543 658 740 783 913 1010 1162 1277 1291 1395 2953 3030", "structure_Å": "C1 0.00 0.00 1.18; H2 0.57 -0.34 2.05; C3 -0.33 1.35 1.11; H4 -0.02 1.98 1.95; C5 -0.84 2.00 -0.10; H6 -1.96 2.87 0.45; Ti(s) 1.04 0.68 -0.88; Si(s) -0.57 -1.33 0.02; Ti(s) -1.87 1.24 -1.82; Ti(s) -1.83 4.20 -0.91; Si(s) 0.54 3.26 -0.48; Si(s) -3.75 2.72 0.02"}}, "run_times": ["a search for a fragment's poses with the learned potential PET-MAD (78 atoms): 606 s on 16 vCPUs (AMD EPYC).", "a search for a step's saddles with the learned potential PET-MAD (78 atoms): 717 s on 16 vCPUs (AMD EPYC).", "rev-vdW-DF2 search for a saddle and its ends in our DFT code, with the learned potential PET-MAD choosing the steps, 2 runs (78 atoms): 314 to 410 s each on 16 vCPUs (AMD EPYC).", "rev-vdW-DF2 relaxation of a slab in our DFT code (72 atoms): 25 s on 16 vCPUs (AMD EPYC).", "rev-vdW-DF2 single point on a slab in our DFT code, with a search for lower electronic states, 3 runs (72 to 78 atoms): 15 to 186 s each on 16 vCPUs (AMD EPYC).", "r²SCAN+rVV10 single point on a slab in our DFT code, with a search for lower electronic states, 2 runs (72 to 78 atoms): 68 to 165 s each on 16 vCPUs (AMD EPYC).", "optB88-vdW single point on a slab in our DFT code, with a search for lower electronic states, 2 runs (72 to 78 atoms): 23 to 34 s each on 16 vCPUs (AMD EPYC).", "RPBE single point on a slab in our DFT code, with a search for lower electronic states, 2 runs (72 to 78 atoms): 31 to 40 s each on 16 vCPUs (AMD EPYC).", "searches for saddles and their ends with a learned potential, and not DFT (78 atoms): 18 s on one shared H100.", "rev-vdW-DF2 force constants of an adsorbate by finite differences in our DFT code (78 atoms): 450 s on 16 vCPUs (AMD EPYC)."]}